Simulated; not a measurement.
{"formula": "CaRh2Cu4", "space_group": "I4/mmm", "property": "optical response and colour of a metal", "method": {"name": "r²SCAN", "program": "dft", "known_error": "In our tests on 21 metals, its reflectance near 633 nm missed the measured one by 4 percentage points in the median, but by 19 to 28 in copper, TiN and AuAl₂, and in an earlier test by 38 in VN."}, "notes": ["The spectrum is that of independent particles, without local fields or spin–orbit coupling. The free electrons' damping isn't calculated, but taken as 0.1 eV. The transitions between bands are smeared by 0.1 eV, and their lifetimes, which would smooth peaks and dips, are left out.", "A reflectance is a flat surface's at normal incidence, and the colour is that of its mirror reflection in daylight. They and ε are means over polarisations. The film is free-standing and has that mean ε, and the sunlight is AM1.5G. The sphere is far smaller than the wavelength, and a value for a range is a mean over photon energy.", "r²SCAN puts the filled d bands of Cu too high, so any transitions from them begin too low, in a true metal by some tenths of an eV. These are the figures of the magnetic order that is given, and can change much with that order. The plasma energy and colour can be far off if the moments are false.", "The lowest plasmon is taken as the first energy at which ε₁ rises through zero with an ε₂ under 2, or under 5 if that zero is sharp. The strongest peak of energy loss can lie far higher. Over 8 eV ε₁ often grazes zero, so the plasmon can be many eV wide, and another zero could have counted. Its energy hasn't been tested against measurement.", "The remaining notes are on the crystal's structure and ground state.", "r²SCAN can give a metal moments that are too large, or that the real one lacks, and can choose the wrong order."], "caution": "The crystal's structure or ground state is in some doubt; see the notes after the results.", "values": {"unscreened_plasma_energy_of_free_electrons_eV": 4.59, "least_unscreened_plasma_energy_over_polarisations_eV": 4.41, "polarisation_of_plasmon_and_onset": "along c", "lowest_plasmon_eV": 9.71, "interband_onset_eV": null, "reflectance_percent": {"450 nm": 53, "550 nm": 55, "633 nm": 59, "650 nm": 59}, "permittivity_at_633_nm": {"ε1": -5.9, "ε2": 18}, "interband_ε2": {"0.5 eV": 78, "0.75 eV": 50, "1 eV": 31, "1.25 eV": 23, "1.5 eV": 22, "2 eV": 17, "3 eV": 13, "5 eV": 5.8}, "plasmonic_quality_−ε1/ε2_at_633_nm": 0.33, "colour_CIELAB": {"L*": 79, "a*": 2, "b*": 2, "C*": 3}, "sunlight_absorbed_by_an_opaque_piece_percent": 38, "daylight_through_a_10_nm_film_percent": 27, "width_of_hyperbolic_range_eV": 0.0, "absorption_of_a_small_sphere_in_water_um2_per_um3": {"400 to 700 nm": 17, "700 to 1350 nm": 5.7}, "mean_interband_ε2_from_800_to_2500_nm": 37}, "structure": {"cell": {"a": 6.349, "c": 5.06}, "sites": [["Ca", "2a", 0, 0, 0], ["Rh", "4d", 0, 0.5, 0.25], ["Cu", "8h", 0.3057, 0.3057, 0]], "relaxed_in": "r²SCAN", "starting_structure": "a calculated one from the Alexandria database"}, "ground_state": {"method": "r²SCAN", "program": "dft", "energy_above_hull_meV_per_atom": 80, "magnetic_order": "ferromagnetic"}, "notes_on_the_results": {"notes": ["The free electrons' plasma energy is 4.59 eV (4.4 across c and 4.9 along c). The plasmon is given for light polarised along c, where the crystal conducts best. That polarisation's ε₁ first rises through zero at 8.80 eV, but with an ε₂ of 2.0 that is too damped to count as a plasmon. With such a loss a zero counts only if its width is under a fifth of its energy, and this one's width is 1.96 eV. The lowest zero that is sharp, or has little loss, is the plasmon at 9.71 eV.", "For light polarised along c, the ε₂ of the transitions between bands is already over 1 at 0.3 eV, the lowest energy that is looked at, so no onset is given. A clear window, in which it stays under 1 just above the plasmon, is looked for only where the plasmon lies under 5 eV.", "At 633 nm, by axis, ε is −2.2 + 17i across c and −13 + 21i along c. Depending on the polarisation, it reflects 54% across c and 69% along c, a contrast of 15 points.", "The absorption of a small sphere of it in water has no strong, clear peak between 0.5 and 5 eV, but rises to 84 μm² per μm³ by 5 eV. The sphere's plasmon needs ε₁ near −3.5 and a small ε₂.", "The remaining notes are on the crystal's structure and ground state.", "The ground state leaves out spin–orbit coupling, which is strong on Rh, and can change or remove the moments, and with them the order and any gap."]}, "run_times": {"this_property": ["r²SCAN single point with independent-particle optics (7 atoms, 864 k-points, 432-point k-mesh for the optics, 109 bands, k·p interpolation between the k-points, spin-polarised): 3.6 min on 4 vCPUs (Intel Xeon)."]}}